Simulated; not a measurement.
{"formula": "CsRbSiTeSe2", "space_group": "C2/m", "property": "spin–orbit splittings at the band edges", "method": {"name": "r²SCAN with spin–orbit coupling", "program": "dft", "known_error": "In our tests on 11 semiconductors with no atom heavier than tellurium, r²SCAN's split-off energies were typically 5% under the measured ones (in Carrier and Wei, arXiv:cond-mat/0403409), while its gaps are usually too narrow, and its spin splittings have had only one test against measurement (Sakano et al., arXiv:1205.3005)."}, "notes": ["The bands, and so the gap, were made self-consistent with spin–orbit coupling, with no atom moved.", "The crystal has an inversion, which with time reversal keeps every level twofold, so no band's spins are split.", "Coordinates of k are in the reciprocal axes of the conventional cell.", "The remaining notes are on the crystal's structure and ground state.", "The gap in r²SCAN+rVV10 is typically 20 to 30% too narrow, by our tests."], "values": {"r²SCAN_gap_without_the_coupling_eV": 2.02, "r²SCAN_gap_with_the_coupling_eV": 1.96, "valence_top_at": "zone-boundary point k = (1, 0, 0)", "conduction_bottom_at": "zone-boundary point k = (1, 0, −0.5)", "valence_spin_splitting_meV": 0, "valence_spin_splitting_coefficient_α_eV_Å": 0, "conduction_spin_splitting_meV": 0, "conduction_spin_splitting_coefficient_α_eV_Å": 0}, "structure": {"cell": {"a": 14.242, "b": 7.328, "c": 10.45, "beta": 126.08}, "sites": [["Cs", "4i", 0.2187, 0, 0.839], ["Rb", "4i", 0.4245, 0, 0.6381], ["Si", "4i", 0.1164, 0, 0.1781], ["Te", "4i", 0.108, 0, 0.4062], ["Se", "4g", 0, 0.2363, 0], ["Se", "4i", 0.2929, 0, 0.2346]], "relaxed_in": "r²SCAN+rVV10", "starting_structure": "a calculated one from the Open Quantum Materials Database"}, "ground_state": {"method": "r²SCAN+rVV10", "program": "dft", "energy_above_hull_meV_per_atom": 1, "magnetic_order": "none"}, "notes_on_the_results": {"notes": ["Without the coupling, the valence edge at the zone-boundary point k = (1, 0, 0) has three levels within 523 meV. With it, the second pair of levels there lies 264 meV lower than the first, and the third 623 meV lower. The closest fit to one threefold level has a split-off energy of 308 meV. That doesn't count as a value, since levels so far apart may be unrelated, and fit by chance.", "Without the coupling, the conduction edge isn't a threefold level that lies clear of the other bands, so it gets no split-off energy."]}, "run_times": {"this_property": ["r²SCAN single point, 2 runs (12 atoms): 12 s (24 k-points) and 32 s (100 k-points) on 4 vCPUs (Intel Xeon).", "r²SCAN single point with band energies (12 atoms, 24 k-points, bands at 67 k-points): 9 s on 16 vCPUs (AMD EPYC).", "r²SCAN single point with band energies (12 atoms, 24 k-points, bands at 22 k-points): 23 s on 4 vCPUs (Intel Xeon).", "r²SCAN+SOC single point with band energies (12 atoms, 24 k-points, with a search for the band edges over many further k-points): 17 s on 16 vCPUs (AMD EPYC).", "Together these used 11 vCPU-minutes."]}}